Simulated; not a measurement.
{"formula": "MgH2", "space_group": "Pbca", "property": "elastic stiffness", "method": {"name": "r²SCAN, from the stresses under strains of about 1% with the atoms relaxed, at 0 K", "program": "dft", "known_error": "In our tests of r²SCAN on semiconductors and insulators without moments, the bulk modulus was typically 6% from the measured one (167 crystals), and the shear modulus 4%, mostly too high (57)."}, "notes": ["The constants are the independent ones, in Voigt's notation, with x along a and y in the plane of a and b.", "The first three moduli are a polycrystal's, as Hill's means of Reuss's and Voigt's bounds, and they give the sound speeds and the Debye temperature. The hydrostatic bulk modulus is a single crystal's, in the limit of zero pressure. The minimum conductivity is Cahill's estimate of what vibrations alone would carry in the same solid fully disordered, at high temperature, and isn't the crystal's.", "An elastically stable crystal can still have unstable vibrations.", "The remaining notes are on the crystal's structure and ground state.", "The gap in r²SCAN is typically 20 to 30% too narrow, by our tests."], "caution": "The crystal's structure or ground state is in some doubt; see the notes after the results.", "values": {"bulk_modulus_GPa": 54.4, "shear_modulus_GPa": 38.4, "young_modulus_GPa": 93.2, "poisson_ratio": 0.21, "elastically_stable": true, "elastic_constants_GPa": {"C11": 110, "C12": 12.3, "C13": 20.4, "C22": 113, "C23": 37.5, "C33": 132, "C44": 35.1, "C55": 29.3, "C66": 36.5}, "density_g_per_cm3": 1.63, "hydrostatic_bulk_modulus_GPa": 53.7, "bulk_modulus_bounds_GPa": [53.7, 55.0], "shear_modulus_bounds_GPa": [37.5, 39.2], "universal_anisotropy_index": 0.24, "bulk_over_shear_modulus": 1.42, "young_moduli_along_x_y_z_GPa": [106, 102, 117], "linear_compressibilities_along_x_y_z_per_TPa": [7.52, 6.53, 4.56], "longitudinal_sound_speed_km_per_s": 8.05, "transverse_sound_speed_km_per_s": 4.85, "mean_sound_speed_km_per_s": 5.37, "debye_temperature_K": 770, "minimum_lattice_thermal_conductivity_W_per_m_K": 2.3}, "measured": ["Measured: bulk modulus 49.8 GPa (AuSn2 type).", "Measured on MgH2 (tetragonal, P42/mnm): density 1.45 g/cm³ (298 K).", "Measured on MgH2 (P42/mnm): density 1.45 g/cm³."], "structure": {"cell": {"a": 4.743, "b": 9.294, "c": 4.87}, "sites": [["Mg", "8c", 0.2259, 0.117, 0.0305], ["H", "8c", 0.0129, 0.5255, 0.7578], ["H", "8c", 0.1605, 0.7041, 0.3782]], "relaxed_in": "r²SCAN", "starting_structure": "a calculated one from the Materials Project"}, "ground_state": {"method": "r²SCAN", "program": "dft", "energy_above_hull_meV_per_atom": 47, "magnetic_order": "none"}, "notes_on_the_results": {"notes": ["The remaining notes are on the crystal's structure and ground state.", "The crystal lies 47 meV per atom above another structure of this formula, a measured one (COD 4124639) in space group P4_2/mnm."]}, "run_times": {"this_property": ["r²SCAN relaxation in a fixed cell for the elastic constants, 2 runs (24 atoms, 90 k-points, 4 steps): 4 to 8 s each on 16 vCPUs (AMD EPYC).", "r²SCAN relaxation in a fixed cell for the elastic constants, 4 runs (24 atoms, 90 k-points): from 17 s (1 step) to 42 s (4 steps) on 4 vCPUs (Intel Xeon), summing to 1.9 min.", "r²SCAN relaxation in a fixed cell for the elastic constants (24 atoms, 90 k-points, 4 steps): 3 s on one H100 GPU.", "Together these used 11 vCPU-minutes and 3 s of an H100."]}}